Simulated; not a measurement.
{"series": "CoCp2* → Co(Cp)* + (Cp)* (Cp is cyclopentadienyl, C5H5) on CoSi(100)", "what_changes": "the layer that covers the face", "about": "These values are gathered from the members' own records, and the series may have further members that aren't given here. A pair of members is compared in the methods that have both. The methods disagree on it if two put it in opposite orders, each by more than any stated margin, and it's otherwise too close to tell if one is within that margin. Signs are counted likewise. A percentage is null where the mean size is within the margin. Agreement between methods doesn't show that they're right.", "quantities": [{"quantity": "the top above the free molecule, in eV", "methods_and_checks": ["Plane-wave PAW DFT. rev-vdW-DF2 made the structures and vibrations, from starts that learned potentials proposed, and r²SCAN+rVV10, optB88-vdW and RPBE are single points on those structures. optB88-vdW is close kin to rev-vdW-DF2, so their agreement shows little. RPBE has no dispersion, so it binds large fragments too weakly, to the slab and to each other. A star marks what is adsorbed. Energies are electronic, with no zero-point energy unless they say so. PET-MAD ran with D3 dispersion. A covered cell keeps its whole layer, and no barrier to getting through that is counted. Against 15 barriers of small molecules on Ru, Rh, Ir and NiAl, derived from measurements (three are those of functionals that match molecular beams, one of them RPBE), the mean absolute error was 0.41 eV (46% of the mean size) in rev-vdW-DF2, 0.50 (55%) in r²SCAN+rVV10, 0.35 (39%) in optB88-vdW and 0.16 (18%) in RPBE. On average rev-vdW-DF2 put the 7 from the gas 0.56 eV (77%) too low, the 5 splittings on the surface 0.29 eV (31%) too low and the 3 recombinations 0.28 eV (22%) too high. In rev-vdW-DF2, 29 differences between them of over 0.2 eV (0.87 on average) were 58% off, and 86% had the right sign. So rev-vdW-DF2 missed our pass mark (0.2 eV and 25%, with differences under 50% off and 85% right in sign). RPBE met it. Trends between faces are barely tested. No measured case had a halogen, a precursor or a large ligand, or was on Mo or a silicide. That check is of clean faces. Among spectators only two values were checked, water's binding among O on Ru and CO's barrier to burning among O on Rh (with 0.44 of a layer, against the measured 0.5), and the mean absolute error was 0.18 eV (20% of the mean size) in rev-vdW-DF2, 0.33 (37%) in r²SCAN+rVV10, 0.18 (21%) in optB88-vdW and 0.27 (30%) in RPBE. These are too few for a pass."], "members": [{"member": "N(CH3)2*, 4 in the cell, or 2.6 a nm²", "note": "The reactants are still whole on both sides of this saddle, so it only changes how they're bound. Its own record lists doubts.", "rev-vdW-DF2": 0.52, "optB88-vdW": 0.37, "RPBE": 2.38}, {"member": "I*, 6 in the cell, or 3.8 a nm²", "note": "The reactants are still whole on both sides of this saddle, so it only changes how they're bound. Its own record lists doubts.", "rev-vdW-DF2": -0.65, "optB88-vdW": -0.77, "RPBE": 0.96}, {"member": "Cl*, 10 in the cell, or 6.4 a nm²", "note": "The reactants are still whole on both sides of this saddle, so it only changes how they're bound. Its own record lists doubts.", "rev-vdW-DF2": 0.16, "optB88-vdW": -0.03, "RPBE": 1.97}, {"member": "Si*, 22 in the cell, or 14.1 a nm²", "note": "Its own record lists doubts.", "rev-vdW-DF2": 0.13, "optB88-vdW": -0.02, "RPBE": 1.42}], "agreement": {"margin": 0.05, "all methods but RPBE": {"on_each_member's_sign": {"agree": 2, "disagree": 0, "too_close_to_tell": 2}, "on_each_pair's_order": {"agree": 5, "disagree": 0, "too_close_to_tell": 1}}, "all methods": {"on_each_member's_sign": {"agree": 1, "disagree": 1, "too_close_to_tell": 2}, "on_each_pair's_order": {"agree": 5, "disagree": 0, "too_close_to_tell": 1}}, "optB88-vdW against rev-vdW-DF2": {"on_each_member's_sign": {"agree": 2, "disagree": 0, "too_close_to_tell": 2}, "on_each_pair's_order": {"agree": 5, "disagree": 0, "too_close_to_tell": 1}, "mean_difference": -0.152, "mean_absolute_difference_as_percent_of_the_mean_size": 41.8, "mean_absolute_difference_in_changes_between_members_as_percent_of_their_mean_size": 5.9}, "RPBE against rev-vdW-DF2": {"on_each_member's_sign": {"agree": 3, "disagree": 1}, "on_each_pair's_order": {"agree": 5, "disagree": 0, "too_close_to_tell": 1}, "mean_difference": 1.64, "mean_absolute_difference_as_percent_of_the_mean_size": 450.0, "mean_absolute_difference_in_changes_between_members_as_percent_of_their_mean_size": 54.0}}}]}